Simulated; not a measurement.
{"formula": "Be2SnSiP4", "space_group": "I-4", "property": "second-order optical susceptibility", "method": {"name": "r²SCAN perturbation theory to third order, for the electrons at low frequency with the ions held", "program": "The DFT code, with our own scripts for the figures over directions", "known_error": "In our tests on CdTe, ZnGeP₂, GaAs and ZnO, whose gaps in r²SCAN are under 1.5 eV, the largest entries were 1.2, 1.2, 1.35 and 3.2 times those measured with infrared light (ZnO's by Zu et al., arXiv:2304.14532), and a smaller entry was far rougher."}, "notes": ["The response has local fields but no excitons, and keeps r²SCAN's own gap, which is about 1.3 eV on its k-mesh, though a mesh can miss the band edges.", "d is half of χ⁽²⁾, in Voigt's notation with x, y and z along a, b and c. Symmetry, and Kleinman's at low frequency, gives the entries that aren't listed, and all change sign in the inverted crystal.", "A powder's d is Kurtz and Perry's root mean square over orientations, which ignores phase matching. The largest d is a size, without its sign.", "The values leave out spin–orbit coupling.", "The remaining notes are on the crystal's structure and ground state.", "The gap in r²SCAN is typically 20 to 30% too narrow, by our tests."], "structure": {"cell": {"a": 5.262, "c": 10.539}, "sites": [["Be", "2a", 0, 0, 0], ["Be", "2c", 0, 0.5, 0.25], ["Sn", "2b", 0, 0, 0.5], ["Si", "2d", 0, 0.5, 0.75], ["P", "8g", 0.2187, 0.2283, 0.1327]], "relaxed_in": "r²SCAN", "starting_structure": "a calculated one from the Open Quantum Materials Database"}, "values": {"powder_d_pm_per_V": 23.6, "largest_d_with_pump_and_harmonic_polarised_alike_pm_per_V": 32.3, "light_polarised_for_that_d": "at θ = 55° from z and φ = −39° from x", "d_pm_per_V": {"d14": 27.3, "d31": -5.78}, "refractive_indices_for_light_polarised": {"across c": 3.072, "along c": 3.024}, "miller_ratio_pm_per_V": 0.041}, "ground_state": {"method": "r²SCAN", "program": "dft", "energy_above_hull_meV_per_atom": 18, "magnetic_order": "none"}, "notes_on_the_results": {"notes": ["Miller's ratio is the powder's d over the cube of the mean linear susceptibility. The run bounds its own numerical error at 0.02 pm/V in an entry of d."]}, "run_times": {"this_property": ["r²SCAN DFPT Raman tensors and χ⁽²⁾ with their ground state (8 atoms, 5×5×5 k-mesh, 8×8×8 k-mesh for the density and further k-points of its own for the field's response): 1.7 min on 16 vCPUs (AMD EPYC)."]}}